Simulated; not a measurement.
{"conductor": "Mo (bcc)", "grain_boundary": "asymmetric 48.9° boundary (1 -4 0)/(-10 -2 7) (Σ51)", "guest": "O", "series": ["One O atom in each repeat of the asymmetric 48.9° boundary (1 -4 0)/(-10 -2 7) (Σ51) of Mo (bcc)"], "method_of_the_energies": "Plane-wave PAW DFT in our DFT code, at 0 K, without vibrations or spin–orbit coupling. The periodic cell has 257 atoms, and two boundaries about 17 Å apart, which an inversion makes alike. r²SCAN relaxed its atoms (to 0.015 eV/Å, on a coarser mesh, and without the program's test for saddles) and its third vector. The energies are single points on a mesh of 16 k-points in the whole zone, in a single layer along the normal, with a Gaussian smearing of 0.15 eV extrapolated to none, and with the search for lower electronic states on. Those in PBEsol and RPBE are on r²SCAN's structures, scaled evenly to each method's own bulk volume. The plane waves fade out smoothly around 540 eV in r²SCAN, 510 eV in PBEsol and 510 eV in RPBE. The segregation energy is the cost of moving the guest to the boundary from the perfect crystal, so a negative one favours the boundary. In the perfect crystal the guest has the lowest of 3 forms that r²SCAN relaxed, in holes that a learned potential proposed or in an atom's place. That cell is fixed, and has 144 sites and 64 k-points. Any of the host's atoms that are gained or lost count at the bulk's energy. The clean boundary has the same cutoffs and k-points.", "method_of_the_resistance": "Landauer transmission at zero bias between two semi-infinite perfect crystals, from plane-wave PAW DFT in our DFT code, in r²SCAN, PBEsol and LAK (the meta-GGA of Lebeda, Aschebrock and Kümmel), all on one structure. The junction's potential comes from a slab of 364 atoms, with about 15 Å or more of each crystal, k-points that span 38 Å or more, a Gaussian smearing of 0.1 eV and no search for lower electronic states. Each crystal's potential comes from a bulk run of its own. The plane waves fade out smoothly around 540 eV in r²SCAN, 510 eV in PBEsol and 570 eV in LAK. The conductance per area, G, is averaged over the electrons' energies at 300 K, with the atoms at rest, and is summed over 42 inequivalent k-points in r²SCAN, on a fixed mesh of 10×8. With G₁ and G₂ the perfect crystals' ballistic conductances, the specific resistance is 1/G − (1/G₁ + 1/G₂)/2, a formula that takes the arriving electrons' directions to be randomised. 1 fΩ m² is 10⁻¹⁵ Ω m². The junction is one boundary of the periodic cell, cut midway to the next on each side, and not relaxed again. The program's second, refined self-consistent run was left out.", "structure_found_by": "The clean boundary is the lowest that r²SCAN relaxed after a search on learned potentials. The learned potential PET-MAD relaxed one O atom in each of 209 of the boundary's holes, which gave 121 unlike sites that lie within 4 Å of its plane and beside a disturbed atom. This series takes that potential's three lowest, and others spread evenly over its ranks. This one was number 89 from the lowest, and r²SCAN relaxed it, with no annealing. The guests repeat with the cell.", "tests": "For three lone O and C atoms at such boundaries in Ru and Cu, finer meshes at the boundary changed the segregation energy by at most 0.025 eV (2.5%). A finer sum over k-points, with 15 Å of each crystal in place of 11, changed the added resistance by at most 3% of itself. Thicker grains weren't tested with a guest. Without one, grains about 1.7 times as thick changed the resistance by 7% in MoSi2, by 4% in Cu and by under 2% in seven other conductors. On 15 ordered grain boundaries in 11 conductors, 25 Å of each crystal in the slab changed the resistance by at most 0.5%. As a second code, SIESTA with TBtrans repeated 21 of our smaller general boundaries and faults in PBEsol, on the same structures and by the same formula. Of those, 9 had guests, and all were drawn at random. Our DFT code's whole resistance differed from SIESTA's by a median 0.9%, and by at most 19%.", "lab_check": "We found no usable measurement of what a known amount of an impurity adds to a boundary's resistance. On elemental metals' clean boundaries this method missed its lab check, as in earlier studies, since real polycrystals resisted up to several times as much. These energies haven't been compared with measurements.", "geometry": {"chosen": "At random, from the boundaries with unlike planes on the two sides that fit a small periodic cell, are turned by over 15° and lie over 10° from a symmetric one, leaving out those near Σ3 to Σ11. It stands for a general boundary, but isn't a draw from a real film's.", "lower grain": {"plane": "(1 -4 0)", "along_x": "[0 0 -1]"}, "upper grain": {"plane": "(-10 -2 7)", "along_x": "[-1 -2 -2]"}, "disorientation_deg": 48.9, "that_smallest_equivalent_rotation's_axis_from_the_boundary's_normal_deg": 46, "sigma": 51, "largest_strain_of_either_grain_in_the_plane_percent": 0.0, "r²SCAN_lattice_constants_A": [3.151, 3.151, 3.151]}, "guests_per_nm2": 0.81, "segregation_energy_eV": {"r²SCAN": -0.91, "PBEsol": -0.8, "RPBE": -0.91}, "resistance": {"r²SCAN": {"specific_resistance_fOhm_m2": 1.05, "conductance_per_fOhm_m2": 0.5348, "perfect_crystal's_ballistic_conductance_per_fOhm_m2": {"lower grain": 1.24, "upper grain": 1.18}, "percent_of_channels_reflected": {"lower grain": 57.0, "upper grain": 54.8}, "percent_that_must_reflect_for_want_of_a_channel_at_the_same_wavevector_of_this_cell": {"lower grain": 9.0, "upper grain": 4.0}, "change_in_the_resistance_on_every_other_k_point_percent": 0.7}, "PBEsol": {"specific_resistance_fOhm_m2": 1.01, "conductance_per_fOhm_m2": 0.5543, "perfect_crystal's_ballistic_conductance_per_fOhm_m2": {"lower grain": 1.28, "upper grain": 1.22}, "percent_of_channels_reflected": {"lower grain": 56.9, "upper grain": 54.7}, "percent_that_must_reflect_for_want_of_a_channel_at_the_same_wavevector_of_this_cell": {"lower grain": 9.0, "upper grain": 4.0}, "change_in_the_resistance_on_every_other_k_point_percent": 0.9}, "LAK": {"specific_resistance_fOhm_m2": 1.1, "conductance_per_fOhm_m2": 0.5122, "perfect_crystal's_ballistic_conductance_per_fOhm_m2": {"lower grain": 1.2, "upper grain": 1.14}, "percent_of_channels_reflected": {"lower grain": 57.2, "upper grain": 55.1}, "percent_that_must_reflect_for_want_of_a_channel_at_the_same_wavevector_of_this_cell": {"lower grain": 9.0, "upper grain": 4.0}, "change_in_the_resistance_on_every_other_k_point_percent": 0.9}}, "its_range_across_methods_as_percent_of_their_mean": 8.6, "resistivity_that_one_such_boundary_across_a_line_every_10_nm_would_add_uOhm_cm": {"r²SCAN": 10.5, "PBEsol": 10.1, "LAK": 11.0}, "the_clean_boundary": {"r²SCAN_energy_J_m2": 2.24, "specific_resistance_fOhm_m2": {"r²SCAN": 1.02, "PBEsol": 0.982, "LAK": 1.07}}, "added_resistance": {"fOhm_m2": {"r²SCAN": 0.026, "PBEsol": 0.024, "LAK": 0.03}, "as_percent_of_the_clean": {"r²SCAN": 2.6, "PBEsol": 2.4, "LAK": 2.8}, "agreement": "Every method has the resistance rise.", "fOhm_m2_on_every_other_k_point": {"r²SCAN": 0.027, "PBEsol": 0.021, "LAK": 0.033}}, "the_boundary": {"about": "In r²SCAN, against the perfect crystal with as many atoms. An atom is disturbed if its dozen or so nearest neighbours lie, as a root mean square, over 0.27 Å from their places on either side. Those counts, the distances and the holes are of the host's atoms alone. A guest's neighbours reach to 1.25 times its shortest bond to another element, allowing for the atoms' sizes.", "guests": [{"height_over_the_boundary's_plane_A": -1.3, "neighbours_A": [["Mo", 1.93], ["Mo", 1.94], ["Mo", 2.09], ["Mo", 2.1]], "Voronoi_volume_A3": 11.9, "Bader_charge_e": -1.24}], "the_guest_in_the_bulk": {"sort": "an added atom", "neighbours_A": [["Mo", 1.94], ["Mo", 1.94], ["Mo", 2.12], ["Mo", 2.2], ["Mo", 2.28], ["Mo", 2.42]], "Voronoi_volume_A3": 9.8, "Bader_charge_e": -1.28}, "farthest_that_a_host_atom_moved_A": 0.47, "with_the_guests": {"repeat's_area_A2": 122.8, "excess_volume_A3_per_A2": 0.34, "disturbed_atoms_per_nm2": 35.0, "thickness_of_their_layer_A": 6.3, "change_in_pairs_within_3.8_A_per_nm2": {"Mo–Mo": -13.0}, "shortest_distances_A": {"Mo–Mo": {"here": 2.45, "in_the_bulk": 2.73}}, "roomiest_hole's_distance_to_its_atoms_A": {"here": 2.2, "in_the_bulk": 1.76}}, "clean": {"repeat's_area_A2": 122.8, "excess_volume_A3_per_A2": 0.25, "disturbed_atoms_per_nm2": 34.2, "thickness_of_their_layer_A": 6.2, "change_in_pairs_within_3.8_A_per_nm2": {"Mo–Mo": -9.0}, "shortest_distances_A": {"Mo–Mo": {"here": 2.43, "in_the_bulk": 2.73}}, "roomiest_hole's_distance_to_its_atoms_A": {"here": 2.2, "in_the_bulk": 1.76}}}, "structure": {"repeat_in_the_plane_A": [[9.4523, 0.0, 0.0], [0.0, 12.991, 0.0]], "lower_crystal": {"fills_the_heights_below_A": 0.0, "vectors_A": [[-3.1508, 0.0, 0.0], [0.0, -12.991, 0.0], [1.5754, -4.9671, 0.3821]], "atoms_A": [["Mo", 5.514, 8.979, -0.191]]}, "atoms_between_A": [["Mo", 3.939, 4.016, 0.183], ["Mo", 7.093, 4.015, 0.19], ["Mo", 0.784, 4.013, 0.196], ["Mo", 8.662, 12.035, 0.569], ["Mo", 5.513, 12.032, 0.572], ["Mo", 2.362, 12.035, 0.574], ["Mo", 0.789, 7.068, 0.948], ["Mo", 3.941, 7.069, 0.95], ["Mo", 7.094, 7.062, 0.971], ["Mo", 2.36, 2.106, 1.334], ["Mo", 5.516, 2.101, 1.344], ["Mo", 8.662, 2.096, 1.361], ["Mo", 0.784, 10.126, 1.698], ["Mo", 3.936, 10.122, 1.707], ["Mo", 7.089, 10.118, 1.724], ["Mo", 2.365, 5.166, 2.087], ["Mo", 5.523, 5.156, 2.116], ["Mo", 8.666, 5.147, 2.126], ["Mo", 3.936, 0.187, 2.475], ["Mo", 7.093, 0.188, 2.481], ["Mo", 0.778, 0.19, 2.488], ["Mo", 8.666, 8.212, 2.867], ["Mo", 2.362, 8.22, 2.872], ["Mo", 5.516, 8.207, 2.893], ["Mo", 3.939, 3.242, 3.232], ["Mo", 7.097, 3.252, 3.245], ["Mo", 0.777, 3.249, 3.261], ["Mo", 5.507, 11.277, 3.61], ["Mo", 8.654, 11.288, 3.611], ["Mo", 2.347, 11.286, 3.632], ["Mo", 3.96, 6.298, 3.988], ["Mo", 0.783, 6.322, 3.998], ["Mo", 7.103, 6.303, 4.072], ["Mo", 2.338, 1.34, 4.382], ["Mo", 5.52, 1.328, 4.383], ["Mo", 8.66, 1.321, 4.439], ["Mo", 0.785, 9.388, 4.712], ["Mo", 3.929, 9.407, 4.741], ["Mo", 7.084, 9.347, 4.767], ["Mo", 2.376, 4.401, 5.074], ["Mo", 5.542, 4.399, 5.174], ["Mo", 8.659, 4.407, 5.223], ["Mo", 3.929, 12.423, 5.518], ["Mo", 7.067, 12.44, 5.532], ["Mo", 0.764, 12.45, 5.553], ["Mo", 2.409, 7.488, 5.884], ["Mo", 8.655, 7.46, 5.944], ["Mo", 5.58, 7.433, 6.023], ["Mo", 3.966, 2.387, 6.217], ["Mo", 7.08, 2.446, 6.247], ["Mo", 0.68, 2.471, 6.346], ["Mo", 8.602, 10.525, 6.557], ["Mo", 5.448, 10.559, 6.597], ["Mo", 2.3, 10.706, 6.782], ["Mo", 0.847, 5.645, 6.988], ["Mo", 3.98, 5.306, 7.008], ["Mo", 7.196, 5.519, 7.289], ["O", 3.923, 7.219, 7.298], ["Mo", 2.467, 0.606, 7.431], ["Mo", 5.475, 0.594, 7.549], ["Mo", 0.863, 8.656, 7.616], ["Mo", 8.71, 0.429, 7.652], ["Mo", 2.38, 3.553, 7.877], ["Mo", 3.933, 9.048, 7.908], ["Mo", 7.057, 8.624, 7.92], ["Mo", 5.425, 3.493, 8.142], ["Mo", 6.753, 11.534, 8.461], ["Mo", 7.884, 2.716, 8.757], ["Mo", 8.945, 7.216, 9.05], ["Mo", 9.031, 10.486, 9.133], ["Mo", 0.273, 4.705, 9.288], ["Mo", 0.927, 2.049, 9.415], ["Mo", 1.513, 12.42, 9.477], ["Mo", 2.559, 7.135, 9.676], ["Mo", 2.097, 9.833, 9.711], ["Mo", 3.703, 1.77, 9.777], ["Mo", 4.157, 12.137, 9.802], ["Mo", 3.202, 4.559, 9.983], ["Mo", 5.337, 6.804, 10.148], ["Mo", 4.853, 9.497, 10.199], ["Mo", 6.304, 1.353, 10.421], ["Mo", 5.83, 4.126, 10.556], ["Mo", 7.408, 9.085, 10.828], ["Mo", 6.88, 11.744, 10.909], ["Mo", 7.796, 6.286, 11.052], ["Mo", 8.386, 3.638, 11.194], ["Mo", 8.9, 0.965, 11.209], ["Mo", 0.504, 8.625, 11.484], ["Mo", 0.055, 11.349, 11.488], ["Mo", 1.04, 5.994, 11.588], ["Mo", 1.599, 3.286, 11.752], ["Mo", 2.148, 0.63, 11.837], ["Mo", 2.689, 10.956, 11.989], ["Mo", 3.178, 8.246, 12.067], ["Mo", 3.697, 5.632, 12.236], ["Mo", 4.228, 2.898, 12.344], ["Mo", 4.728, 0.269, 12.413], ["Mo", 5.256, 10.567, 12.621], ["Mo", 5.779, 7.886, 12.706], ["Mo", 6.293, 5.222, 12.905], ["Mo", 6.819, 2.511, 13.01], ["Mo", 7.355, 12.873, 13.172], ["Mo", 7.897, 10.15, 13.304], ["Mo", 8.409, 7.507, 13.391], ["Mo", 8.94, 4.807, 13.544], ["Mo", 0.022, 2.135, 13.65], ["Mo", 0.55, 12.473, 13.795], ["Mo", 1.084, 9.774, 13.91], ["Mo", 1.585, 7.117, 14.02], ["Mo", 2.115, 4.444, 14.14], ["Mo", 2.645, 1.769, 14.268], ["Mo", 3.173, 12.091, 14.398], ["Mo", 3.691, 9.413, 14.528], ["Mo", 4.208, 6.748, 14.656], ["Mo", 4.732, 4.067, 14.782], ["Mo", 5.254, 1.394, 14.91], ["Mo", 5.787, 11.715, 15.031], ["Mo", 6.308, 9.031, 15.17], ["Mo", 6.838, 6.365, 15.296], ["Mo", 7.365, 3.683, 15.428], ["Mo", 7.896, 1.011, 15.564], ["Mo", 8.421, 11.322, 15.69], ["Mo", 8.948, 8.648, 15.823], ["Mo", 0.017, 5.978, 15.936], ["Mo", 0.543, 3.302, 16.074], ["Mo", 1.074, 0.63, 16.197], ["Mo", 1.589, 10.945, 16.328], ["Mo", 2.116, 8.267, 16.454], ["Mo", 2.638, 5.595, 16.574]], "upper_crystal": {"fills_the_heights_above_A": 16.637, "vectors_A": [[9.4523, 0.0, 0.0], [0.0, 12.991, 0.0], [0.5251, -2.6746, 0.1274]], "atoms_A": [["Mo", 2.638, 5.595, 16.574]]}}, "run_times": ["relaxations of the guest in the boundary's holes, on the learned potential PET-MAD (257 atoms): 922 s on 32 vCPUs (AMD EPYC).", "r²SCAN relaxation of the boundary with its guest, in our DFT code (257 atoms): 20 s on one H200.", "r²SCAN single points of the grains' perfect crystals, in our DFT code, 2 runs (1 atoms): 8 to 14 s each on one H200.", "r²SCAN relaxation of the clean boundary, in our DFT code (255 atoms): 17 s on one H200.", "relaxations of the guest in the perfect crystal's holes, on the learned potential PET-MAD (145 atoms): 72 s on 32 vCPUs (AMD EPYC).", "r²SCAN relaxation of the guest in the perfect crystal, in our DFT code, 3 runs (144 to 145 atoms): 22 to 33 s each on one H200.", "r²SCAN single point of the perfect supercell, in our DFT code, 2 runs (144 atoms): 8 to 79 s each on one H200.", "r²SCAN single point of the guest in the perfect crystal, in our DFT code (145 atoms): 90 s on one H200.", "PBEsol relaxation of the bulk, in our DFT code (1 atoms): 7 s on 16 vCPUs (AMD EPYC).", "PBEsol single point of the guest in the perfect crystal, in our DFT code (145 atoms): 57 s on one H200.", "PBEsol single point of the perfect supercell, in our DFT code (144 atoms): 38 s on one H200.", "RPBE relaxation of the bulk, in our DFT code (1 atoms): 9 s on 16 vCPUs (AMD EPYC).", "RPBE single point of the guest in the perfect crystal, in our DFT code (145 atoms): 58 s on one H200.", "RPBE single point of the perfect supercell, in our DFT code (144 atoms): 38 s on one H200.", "r²SCAN single point of the bicrystal with its guests, in our DFT code (257 atoms): 161 s on one H200.", "PBEsol single point of the bicrystal with its guests, in our DFT code (257 atoms): 80 s on one H200.", "PBEsol single points of the grains' perfect crystals, in our DFT code (1 atoms): 10 s on one H200.", "RPBE single point of the bicrystal with its guests, in our DFT code (257 atoms): 80 s on one H200.", "RPBE single points of the grains' perfect crystals, in our DFT code (1 atoms): 11 s on one H200.", "r²SCAN single point of the bicrystal, in our DFT code (255 atoms): 132 s on one H200.", "PBEsol single point of the bicrystal, in our DFT code (255 atoms): 97 s on one H200.", "RPBE single point of the bicrystal, in our DFT code (255 atoms): 71 s on one H200.", "r²SCAN transmission in our DFT code (364 atoms): 670 s on one H100.", "PBEsol transmission in our DFT code, 2 runs (363 to 364 atoms): 322 to 344 s each on one H200.", "LAK transmission in our DFT code, 2 runs (363 to 364 atoms): 389 to 404 s each on one H200.", "r²SCAN transmission in our DFT code (363 atoms): 380 s on one H200.", "r²SCAN relaxation of the boundary with its guests taken out again, in our DFT code (255 atoms): 23 s on one H200."]}